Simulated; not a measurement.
{"material": "amorphous SiO₂/largely crystalline HfO₂ with an oxide layer of 50% Li and 50% Sc", "family": "dipole layers between amorphous silica and largely crystalline hafnia", "design": {"dopant": "Sc", "codopant": "Li", "share": 50}, "added_cations_1e14_per_cm2": {"Li": 3.63, "Sc": 3.63}, "method": "Learned potentials made this structure. NEP89 quenched the two films, and PET-MAD relaxed them, and then, with every mass set to 25 u, melted the middle of the stack at 5000 K, held it at 3200 K for 4.5 ps, cooled it to 1400 K in 9 ps and then to 100 K, and relaxed it. r²SCAN at 500 eV (PAW, Γ point, dipole correction) then relaxed it for up to 12 steps, towards 0.12 eV/Å. Atoms tagged 0 stayed where the potentials put them, and those tagged 2 moved as one body. The undoped stacks' and crystalline oxides' values were calculated beforehand in the DFT code, with the same PAW files. A threshold shift is the vacuum step of a blank, which is the same stack with a layer of HfO₂, less this stack's.", "check_against_measurements": "This method missed its check: for six elements, differences between mean shifts were 0.32 V off, where 0.25 was allowed and predicting no change gives 0.44. That supports a large change's direction, and not its size. The other quantities are unchecked. No measured shift was compared for Li. Measured with Sc alone, in other stacks: −0.05 V for a whole film of its oxide, with fixed charge taken out (Adachi et al., ECS Transactions 11(4), 157, 2007).", "limits": "There is no silicon channel, gate metal or fixed charge, and the layer was put at the interface by hand. The potentials have no explicit long-range electrostatics. PET-MAD's energies favour large dipoles more than r²SCAN's do, so it probably exaggerates differences between layers. The slab's free faces can set its gap. The melt's height is fixed by an assumed volume for each oxide, which the added thickness mostly repeats.", "note": "This is one small glass. Its step scatters from glass to glass by 0.6 to 1.2 V, depending on the layer, so only the mean of many is a prediction. A state's shares are as the DFT code divides it among the atoms, and another division would give other shares.", "zero_of_the_shifts": "The blank only adds HfO₂ to HfO₂, which should shift nothing, yet its vacuum step lies 0.26 ± 0.05 V from that of the stack with no layer, for an unknown cause. So the zero of these shifts is unsure by about that much, and those from the blank were mostly more negative than the measured ones.", "threshold_shift_of_all_cells_V": {"mean": -0.654, "standard_error": 0.082, "cells": 128, "mean_from_the_stack_with_no_layer": -0.389}, "r2SCAN": {"vacuum_step_hafnia_less_silica_eV": -0.443, "slab_gap_eV": 3.486, "highest_filled_state_shares": {"Si": 0.04, "O": 0.93, "Hf": 0.0, "Li": 0.02, "Sc": 0.0}, "lowest_empty_state_shares": {"Si": 0.28, "O": 0.51, "Hf": 0.01, "Li": 0.04, "Sc": 0.17}, "threshold_shift_V": -1.699, "largest_force_left_eV_per_angstrom": 0.079, "dopants": {"Li": {"effective_coordination_number": 3.28, "oxygen_bond_angstrom": 1.977, "share_of_its_oxygens_on_Si": 1.0, "share_of_its_oxygens_on_Hf": 0.0}, "Sc": {"effective_coordination_number": 4.7, "oxygen_bond_angstrom": 2.064, "share_of_its_oxygens_on_Si": 0.62, "share_of_its_oxygens_on_Hf": 0.38}}, "Si_O_Si_bridges": 39, "oxygens_on_one_Si": 18, "O_O_bonds": 0}, "structure_from_the_learned_potentials": {"cell_angstrom": [10.5, 10.5, 28.0], "elements": "Si Si O O O Si O Si Si O O Si O O Si O O O O O O Si O O Si Si Si Si O O O Si O O O O Si O Si O O O O O Si O O O Si O O Si O Si O O Si O O O Si O Si O O O O O Si O Si O Hf O Hf O O O O O O O O O Hf Hf Hf Hf O O O O O O O Hf Hf Hf O O O O O Hf Hf O O O O Hf O Hf O O O Hf O Hf Hf O Hf O O Hf O O O O Hf Hf Hf O Hf O O O O O Hf O Hf O O O O Li Sc Sc Li O O Li O O O O Li Sc Sc O", "tags": "1101001110111000010010110100001001100010000000110111110001011111001110111111111111212121212221121122212222212222121221221212122121211121211112221111111111111111", "positions_angstrom": [[7.977, 5.351, 14.364], [5.871, 7.628, 9.511], [6.332, 1.3, 5.181], [3.359, 0.843, 11.993], [5.314, 8.679, 8.389], [4.929, 1.329, 6.035], [5.915, 0.713, 12.078], [6.772, 3.395, 10.377], [0.322, 0.511, 15.215], [9.841, 3.925, 6.908], [7.738, 2.405, 11.16], [6.989, 7.835, 15.426], [10.247, 3.731, 11.218], [1.359, 10.039, 5.428], [8.41, 9.022, 7.375], [3.289, 8.158, 5.608], [5.456, 6.79, 6.404], [4.376, 6.125, 12.929], [3.045, 9.826, 7.621], [9.927, 9.384, 6.946], [4.556, 6.835, 9.997], [8.284, 3.799, 7.37], [2.238, 2.943, 11.133], [1.124, 0.486, 13.778], [10.483, 0.13, 6.073], [0.296, 7.231, 10.992], [7.74, 1.018, 5.956], [6.879, 6.454, 7.099], [4.402, 2.863, 6.115], [0.426, 1.409, 6.943], [0.502, 1.051, 10.876], [3.821, 6.833, 6.387], [3.861, 0.31, 5.345], [3.386, 8.946, 15.134], [1.255, 0.217, 16.55], [8.003, 7.577, 6.77], [0.567, 2.962, 7.334], [3.082, 6.84, 7.866], [0.77, 2.607, 10.548], [7.867, 2.301, 6.942], [8.279, 9.181, 8.967], [9.19, 0.723, 5.202], [6.716, 6.516, 8.718], [3.444, 5.372, 5.761], [4.472, 10.071, 8.394], [1.948, 3.514, 6.76], [9.179, 5.376, 18.575], [4.358, 0.014, 9.919], [2.856, 9.693, 5.99], [8.465, 4.84, 15.794], [6.186, 4.638, 11.279], [3.503, 5.897, 9.098], [6.723, 8.225, 10.738], [5.328, 4.821, 12.754], [8.104, 3.951, 8.962], [0.556, 2.949, 8.952], [3.469, 4.04, 6.71], [0.109, 6.512, 9.618], [7.447, 10.14, 6.737], [3.543, 7.352, 17.059], [7.528, 1.038, 12.053], [6.577, 9.38, 15.039], [10.474, 4.608, 12.61], [0.561, 6.092, 12.216], [3.98, 4.497, 8.215], [5.157, 0.792, 7.568], [2.685, 5.354, 10.305], [8.221, 10.357, 11.239], [4.705, 1.086, 11.086], [7.414, 4.981, 6.674], [8.221, 8.911, 10.568], [6.476, 4.697, 13.957], [8.008, 0.995, 15.492], [9.728, 0.124, 18.709], [9.561, 3.941, 17.221], [4.05, 2.771, 17.158], [7.889, 6.993, 14.334], [4.364, 3.527, 13.082], [3.574, 1.589, 14.754], [9.907, 1.836, 15.371], [9.01, 4.812, 13.244], [7.842, 7.736, 16.883], [2.453, 9.556, 22.81], [5.998, 2.056, 19.105], [2.451, 2.872, 21.285], [9.344, 9.13, 17.42], [5.95, 8.12, 21.29], [7.516, 6.583, 18.676], [4.201, 6.717, 20.804], [2.5, 2.666, 19.167], [9.453, 9.552, 22.815], [7.701, 9.239, 20.998], [2.45, 1.495, 22.757], [0.833, 2.821, 17.256], [0.68, 8.156, 17.223], [4.203, 0.206, 22.382], [4.328, 6.605, 18.729], [4.729, 10.456, 15.279], [2.452, 6.746, 22.76], [0.702, 9.239, 20.994], [0.704, 6.718, 20.803], [9.396, 8.096, 11.291], [0.701, 3.989, 20.992], [5.951, 2.872, 21.285], [7.702, 0.205, 22.383], [2.449, 4.304, 22.811], [7.7, 6.719, 20.804], [6.062, 1.581, 15.369], [4.2, 1.468, 20.801], [7.702, 5.455, 22.383], [0.704, 1.467, 20.799], [9.452, 2.871, 21.284], [9.506, 2.676, 19.125], [5.953, 4.3, 22.814], [5.929, 7.892, 19.199], [4.201, 5.456, 22.386], [7.703, 1.467, 20.8], [2.54, 9.14, 17.318], [0.702, 5.455, 22.382], [9.452, 6.742, 22.758], [0.73, 6.628, 18.607], [4.202, 3.99, 20.997], [2.406, 7.955, 19.159], [9.452, 8.121, 21.289], [9.396, 7.874, 19.099], [4.205, 9.242, 20.993], [9.452, 1.491, 22.753], [2.445, 0.109, 18.806], [2.453, 8.122, 21.288], [7.89, 1.406, 18.671], [0.702, 0.206, 22.381], [0.733, 5.305, 17.06], [2.431, 4.084, 17.338], [5.686, 6.937, 15.608], [5.951, 9.55, 22.819], [2.613, 5.4, 18.811], [9.452, 4.302, 22.812], [5.926, 5.445, 18.397], [4.128, 1.428, 18.63], [7.675, 10.437, 17.307], [0.841, 1.351, 18.644], [5.953, 1.49, 22.752], [7.702, 3.99, 20.995], [5.949, 6.741, 22.76], [8.083, 1.197, 13.503], [2.394, 4.799, 11.998], [4.786, 3.144, 15.276], [2.523, 2.362, 13.221], [3.523, 3.551, 9.975], [5.296, 2.481, 10.235], [4.365, 10.389, 17.212], [3.306, 7.041, 11.501], [9.577, 9.891, 15.454], [1.163, 3.876, 13.426], [3.462, 4.818, 15.705], [1.519, 8.324, 11.323], [9.908, 4.86, 9.569], [3.874, 6.795, 15.112], [1.507, 10.241, 11.906], [8.046, 2.496, 17.01]]}, "structure_after_r2SCAN": {"cell_angstrom": [10.5, 10.5, 28.0], "elements": "Si Si O O O Si O Si Si O O Si O O Si O O O O O O Si O O Si Si Si Si O O O Si O O O O Si O Si O O O O O Si O O O Si O O Si O Si O O Si O O O Si O Si O O O O O Si O Si O Hf O Hf O O O O O O O O O Hf Hf Hf Hf O O O O O O O Hf Hf Hf O O O O O Hf Hf O O O O Hf O Hf O O O Hf O Hf Hf O Hf O O Hf O O O O Hf Hf Hf O Hf O O O O O Hf O Hf O O O O Li Sc Sc Li O O Li O O O O Li Sc Sc O", "tags": "1101001110111000010010110100001001100010000000110111110001011111001110111111111111212121212221121122212222212222121221221212122121211121211112221111111111111111", "positions_angstrom": [[8.195, 5.476, 14.246], [5.882, 7.635, 9.511], [6.332, 1.3, 5.181], [3.596, 0.878, 11.98], [5.314, 8.679, 8.389], [4.929, 1.329, 6.035], [6.131, 0.727, 11.993], [6.963, 3.401, 10.248], [0.633, 0.648, 14.998], [9.841, 3.925, 6.908], [7.923, 2.307, 10.889], [7.37, 8.02, 15.174], [10.4, 3.691, 11.216], [1.359, 10.039, 5.428], [8.41, 9.022, 7.375], [3.289, 8.158, 5.608], [5.456, 6.79, 6.404], [4.651, 6.257, 12.762], [3.045, 9.826, 7.621], [9.927, 9.384, 6.946], [4.562, 6.848, 9.973], [8.284, 3.799, 7.37], [2.367, 2.864, 11.047], [1.451, 0.62, 13.58], [10.483, 0.13, 6.073], [0.42, 7.206, 10.889], [7.74, 1.018, 5.956], [6.879, 6.454, 7.099], [4.402, 2.863, 6.115], [0.426, 1.409, 6.943], [0.624, 0.986, 10.763], [3.821, 6.833, 6.387], [3.861, 0.31, 5.345], [3.755, 9.103, 14.819], [1.581, 0.371, 16.316], [8.003, 7.577, 6.77], [0.567, 2.962, 7.334], [3.082, 6.84, 7.866], [0.88, 2.559, 10.518], [7.867, 2.301, 6.942], [8.279, 9.181, 8.967], [9.19, 0.723, 5.202], [6.716, 6.516, 8.718], [3.444, 5.372, 5.761], [4.472, 10.071, 8.394], [1.948, 3.514, 6.76], [9.614, 5.555, 18.348], [4.426, 0.036, 9.91], [2.856, 9.693, 5.99], [8.663, 5.089, 15.723], [6.444, 4.66, 11.164], [3.502, 5.895, 9.101], [6.754, 8.21, 10.736], [5.563, 4.927, 12.588], [8.104, 3.951, 8.962], [0.556, 2.949, 8.952], [3.469, 4.04, 6.71], [0.333, 6.497, 9.494], [7.447, 10.14, 6.737], [3.911, 7.536, 16.792], [7.751, 1.044, 11.908], [6.985, 9.563, 14.765], [10.673, 4.613, 12.561], [0.685, 6.104, 12.123], [3.98, 4.497, 8.215], [5.157, 0.792, 7.568], [2.76, 5.322, 10.343], [8.409, 10.238, 11.281], [4.898, 1.123, 11.031], [7.414, 4.981, 6.674], [8.28, 8.831, 10.554], [6.682, 4.819, 13.835], [8.336, 1.143, 15.256], [10.127, 0.316, 18.437], [9.94, 4.111, 16.992], [4.462, 2.977, 16.911], [8.182, 7.108, 14.06], [4.558, 3.667, 12.875], [3.904, 1.741, 14.603], [10.24, 1.98, 15.112], [9.213, 4.777, 13.208], [8.268, 7.924, 16.593], [2.872, 9.726, 22.51], [6.4, 2.23, 18.818], [2.87, 3.042, 20.984], [9.754, 9.307, 17.169], [6.369, 8.291, 20.99], [7.929, 6.74, 18.364], [4.62, 6.888, 20.504], [2.899, 2.843, 18.865], [9.871, 9.723, 22.515], [8.12, 9.41, 20.697], [2.869, 1.666, 22.457], [1.22, 2.988, 16.948], [1.079, 8.316, 16.94], [4.622, 0.377, 22.082], [4.754, 6.782, 18.433], [5.092, 10.611, 14.97], [2.87, 6.917, 22.46], [1.12, 9.41, 20.694], [1.123, 6.889, 20.503], [9.443, 7.924, 11.157], [1.12, 4.16, 20.692], [6.37, 3.043, 20.984], [8.121, 0.376, 22.083], [2.868, 4.475, 22.511], [8.118, 6.89, 20.504], [6.404, 1.743, 15.111], [4.619, 1.639, 20.5], [8.121, 5.626, 22.083], [1.123, 1.638, 20.499], [9.87, 3.042, 20.984], [9.911, 2.866, 18.825], [6.372, 4.471, 22.513], [6.353, 8.063, 18.886], [4.62, 5.626, 22.085], [8.121, 1.638, 20.5], [2.925, 9.317, 17.058], [1.121, 5.626, 22.082], [9.871, 6.913, 22.457], [1.139, 6.796, 18.319], [4.621, 4.16, 20.696], [2.815, 8.147, 18.872], [9.87, 8.292, 20.988], [9.799, 8.055, 18.813], [4.623, 9.413, 20.693], [9.87, 1.662, 22.453], [2.848, 0.293, 18.529], [2.871, 8.293, 20.987], [8.285, 1.574, 18.392], [1.121, 0.377, 22.08], [1.106, 5.472, 16.783], [2.813, 4.256, 17.074], [6.064, 7.149, 15.427], [6.37, 9.72, 22.518], [3.016, 5.59, 18.52], [9.871, 4.473, 22.511], [6.336, 5.61, 18.114], [4.538, 1.598, 18.334], [8.051, 10.586, 17.071], [1.246, 1.527, 18.35], [6.371, 1.66, 22.452], [8.121, 4.16, 20.694], [6.368, 6.912, 22.459], [8.391, 1.394, 13.285], [2.672, 4.833, 12.089], [5.145, 3.322, 15.043], [2.745, 2.394, 13.142], [3.675, 3.558, 9.994], [5.452, 2.505, 10.173], [4.745, 10.562, 16.905], [3.368, 7.09, 11.462], [9.922, 10.017, 15.179], [1.413, 3.953, 13.358], [3.834, 5.005, 15.458], [1.61, 8.335, 11.236], [10.154, 4.83, 9.539], [4.257, 6.982, 14.874], [1.75, 10.268, 11.761], [8.423, 2.658, 16.74]]}, "run_times": ["melt and quench of 2 cells with the learned potential PET-MAD, 64 runs (160 atoms): 2,253 to 5,041 s each on 4 vCPUs (AMD EPYC, Intel Xeon).", "r²SCAN relaxation, 128 runs (160 atoms): 98 to 742 s each on 16 vCPUs (AMD EPYC, Intel Xeon).", "HSE06 single point, 4 runs (160 atoms): 437 to 565 s each on 16 vCPUs (AMD EPYC)."]}